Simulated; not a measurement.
{"step": "Rh(cyclo[CH2CHCHCHCHCH])* → Rh* + cyclo[CH2CHCHCHCHCH]*", "face": "Rh(111)", "about": "Part of a network of reactions for the thermal atomic layer deposition of Rh on itself. The slab was cut from the crystal at rev-vdW-DF2's lattice (a = 3.811 Å), and is 6.6 Å thick, with its lowest 50% of atoms held. In rev-vdW-DF2's tests of this slab with Cl, CO and an adatom, a finer k-mesh than the energies' moved an energy of adsorption by up to 0.01 eV (0.6%), a wider cell (where the site was the same) by 0.04 eV (2.1%), and more held layers by 0.06 eV (3.0%), where the percentages are of those energies' mean size. The clean slab has no moment in rev-vdW-DF2, but r²SCAN+rVV10 has a magnetic state that is 3 meV an atom lower, which isn't used.", "method": "Plane-wave PAW DFT in our DFT code. rev-vdW-DF2 made the structures and vibrations, from starts that learned potentials proposed, and r²SCAN+rVV10, optB88-vdW and RPBE are single points on those structures. optB88-vdW is close kin to rev-vdW-DF2, so their agreement shows little, and RPBE has no dispersion, so it binds large fragments too weakly. A star marks what is adsorbed. Each fragment is alone in its cell on a clean face, where a film that grows is crowded and rough. Energies are electronic, with no zero-point energy unless they say so. The slab is Rh64, with its lowest 32 atoms held, in a cell of 1.01 nm² by 25 Å, with a dipole correction. Its k-mesh is 2×2 shifted for structures and 3×3 shifted for energies, which are extrapolated from a Gaussian smearing of 0.2 eV. Each energy had a search for lower electronic states. rev-vdW-DF2's also tested for a magnet, and the other methods have spin only where it found one. Wavenumbers are with the slab held still, so by the reduced mass the stretch of a bond to one of its atoms is too low, by up to about half where that atom is much the lighter. Reactants and products are each at their lowest found, and apart, from runs that aren't among those timed here. Atoms count as bonded within 1.22 times the sum of their covalent radii plus 0.1 Å, and hollows of different stacking aren't told apart.", "search": "The learned potential PET-MAD began 64 scans, and refined the lowest. Another learned potential climbed from 32 copies of the lowest tops. DFT tried 2 of the lowest paths, and a lower one may exist. Moves between sites and conformers are taken to be faster than the step. One calculator jumped between all these structures, which is the likely cause of any warning on its trajectory's energy.", "known_errors": ["Against 15 barriers of small molecules on Ru, Rh, Ir and NiAl, derived from measurements (three are those of functionals that match molecular beams, one of them RPBE), the mean absolute error was 0.41 eV (46% of the mean size) in rev-vdW-DF2, 0.50 (55%) in r²SCAN+rVV10, 0.35 (39%) in optB88-vdW and 0.16 (18%) in RPBE. On average rev-vdW-DF2 put the 7 from the gas 0.56 eV (77%) too low, the 5 splittings on the surface 0.29 eV (31%) too low and the 3 recombinations 0.28 eV (22%) too high. In rev-vdW-DF2, 29 differences between them of over 0.2 eV (0.87 on average) were 58% off, and 86% had the right sign. So rev-vdW-DF2 missed our pass mark (0.2 eV and 25%, with differences under 50% off and 85% right in sign). RPBE met it. Trends between faces are barely tested. No measured case had a halogen, a precursor or a large ligand, or was on Mo or a silicide.", "In all 26 whole reactions that were checked against tabulated enthalpies (of metal halides, carbonyls and RuO₄), all four methods put the way from the gaseous precursor to the film too far uphill, by a mean 1.6 to 1.9 eV a molecule (47% to 57% of the mean size). Their spread doesn't show this error, and how it's shared among the steps is unknown.", "A random 162 steps were searched again on PET-MAD alone, about three times as hard and from another seed. In rev-vdW-DF2 its top was over 0.1 eV lower (about 14% of a typical barrier) in 24, and that much higher in 11. Only 10 of the lower ones were converged saddles that lead to the products, and those were at most 0.5 eV lower.", "As a test of the program alone, VASP made r²SCAN+rVV10 single points on the same structures for 1099 steps of smaller fragments without spin. Its barriers differed from our DFT code's by a mean 0.004 eV (0.6% of their mean size), and by at most 0.03."], "outcome": "The top is a saddle that was converged on DFT's forces, with a negative curvature along its mode. DFT relaxations from its two sides gave the structures before and after it. Those could stop at 0.05 eV/Å, so either may be a shelf and no true minimum. It's the highest point of a path of several stages, not all of which DFT followed. The reactants are still whole on both sides of this saddle, so it only changes how they're bound. A further search went on from there towards the products, and its top lies 0.17 eV lower in rev-vdW-DF2.", "top_above_the_reactants_eV": {"rev-vdW-DF2": 0.8, "r²SCAN+rVV10": 0.88, "optB88-vdW": 0.79, "RPBE": 0.73, "range": "0.15 eV, 19% of their mean size (0.09 eV without RPBE)"}, "reaction_energy_eV": {"rev-vdW-DF2": -0.04, "r²SCAN+rVV10": -0.05, "optB88-vdW": -0.01, "RPBE": 0.1, "range": "0.15 eV, of values near zero (0.04 eV without RPBE)", "signs": "differ, but only by RPBE's"}, "rates": {"about": "By transition-state theory, at kT/h over the highest in free energy of the top and the two sides, with no tunnelling, diffusion or count of equivalent paths. Where two fragments meet, a constant is per site, and is to be multiplied by both coverages. The adsorbate's atoms vibrate harmonically on a rigid slab, with imaginary modes and those under 50 cm⁻¹ raised to that, which understates the entropy of what is loosely bound.", "°C": [200, 300, 400], "forward": {"rev-vdW-DF2_zero_point_change_to_the_top_eV": -0.02, "rev-vdW-DF2_prefactor_over_the_top_at_300_°C_per_s": "4.1e+12", "log10_rate_constant_per_s": {"rev-vdW-DF2": [4.4, 5.8, 6.9], "r²SCAN+rVV10": [3.5, 5.1, 6.2], "optB88-vdW": [4.4, 5.9, 6.9], "RPBE": [5.1, 6.4, 7.4], "range": [1.6, 1.3, 1.2], "range_without_RPBE": [0.9, 0.8, 0.7]}}, "backward": {"rev-vdW-DF2_zero_point_change_to_the_top_eV": -0.04, "rev-vdW-DF2_prefactor_over_the_top_at_300_°C_per_s": "3.8e+12", "log10_rate_constant_per_s": {"rev-vdW-DF2": [4.0, 5.5, 6.6], "r²SCAN+rVV10": [3.0, 4.7, 5.9], "optB88-vdW": [4.4, 5.8, 6.9], "RPBE": [6.2, 7.3, 8.1], "range": [3.2, 2.6, 2.2], "range_without_RPBE": [1.4, 1.1, 1.0]}}}, "in_rev-vdW-DF2": {"apart": {"Rh(cyclo[CH2CHCHCHCHCH])*": "Rh to 3 Rh; C to 1 Rh (×3)", "Rh*": "Rh to 3 Rh", "cyclo[CH2CHCHCHCHCH]*": "C to 1 Rh (×5)"}, "along_the_path": {"before": {"eV_against_the_top_on_the_structures_mesh": -0.34, "parting_Rh1–C13_Å": 2.13, "bonded": "Rh to 3 Rh; C to 1 Rh"}, "top": {"eV_against_the_top_on_the_structures_mesh": 0.0, "parting_Rh1–C13_Å": 2.1, "bonded": "Rh to 3 Rh; C to 1 Rh"}, "after": {"eV_against_the_top_on_the_structures_mesh": -0.16, "parting_Rh1–C13_Å": 2.1, "bonded": "Rh to 3 Rh; C to 1 Rh (×2); H to 1 Rh"}}, "at_the_top": {"bonds_to_the_slab_Å": {"Rh1–Rh(s)": [2.47, 2.53, 2.61], "C6–Rh(s)": [2.15]}, "own_bonds_Å": {"Rh1–C2": 2.13, "Rh1–C4": 2.32, "C2–C4": 1.43, "C4–C6": 1.48, "C6–C8": 1.52, "C8–C11": 1.51, "Rh1–C13": 2.1, "C2–C13": 1.44, "C11–C13": 1.44}, "bader_charge_e": 0.08, "bader_charges_e": {"Rh1": 0.2, "C2": -0.1, "C4": -0.06, "C6": -0.08, "C8": 0.04, "C11": -0.08, "C13": -0.09}, "work_function_eV": {"clean": 5.43, "with_it": 4.27}, "d_band_centre_of_the_bonded_atoms_when_clean_eV": -1.77, "largest_move_of_a_slab_atom_Å": 0.15, "wavenumbers_cm-1": "105i 73 86 109 151 163 203 236 350 415 447 524 556 571 738 752 780 836 858 878 888 932 961 982 1021 1064 1085 1108 1209 1255 1310 1337 1389 1398 1413 2632 2813 2925 3020 3060 3063 3087", "structure_Å": "Rh1 0.00 0.00 1.97; C2 -0.94 0.50 3.82; H3 -0.88 -0.28 4.59; C4 -2.04 0.59 2.92; H5 -2.78 -0.21 2.94; C6 -2.44 1.86 2.28; H7 -3.49 2.10 2.52; C8 -1.46 2.97 2.64; H9 -1.69 3.35 3.67; H10 -1.60 3.90 2.01; C11 -0.05 2.46 2.63; H12 0.77 3.18 2.50; C13 0.17 1.38 3.55; H14 1.11 1.28 4.09; Rh(s) -1.44 -0.57 -0.03; Rh(s) 1.39 -0.55 0.00; Rh(s) 0.03 1.86 0.14; Rh(s) -2.70 1.80 0.15"}}, "run_times": ["a search for a fragment's poses with the learned potential PET-MAD (78 atoms): 429 s on 16 vCPUs (Intel Xeon).", "a search for a step's saddles with the learned potential PET-MAD, 2 runs (78 atoms): 3,023 to 6,893 s each on 16 vCPUs (AMD EPYC, Intel Xeon).", "rev-vdW-DF2 search for a saddle and its ends in our DFT code, with the learned potential PET-MAD choosing the steps, 2 runs (78 atoms): 676 to 3,420 s each on 16 vCPUs (AMD EPYC).", "rev-vdW-DF2 relaxation of a slab in our DFT code (64 atoms): 27 s on 16 vCPUs (AMD EPYC).", "rev-vdW-DF2 single point on a slab in our DFT code, with a search for lower electronic states, 3 runs (64 to 78 atoms): 18 to 304 s each on 16 vCPUs (AMD EPYC).", "r²SCAN+rVV10 single point on a slab in our DFT code, with a search for lower electronic states, 2 runs (64 to 78 atoms): 101 to 115 s each on 16 vCPUs (AMD EPYC).", "optB88-vdW single point on a slab in our DFT code, with a search for lower electronic states, 2 runs (64 to 78 atoms): 40 to 151 s each on 16 vCPUs (AMD EPYC, Intel Xeon).", "RPBE single point on a slab in our DFT code, with a search for lower electronic states, 2 runs (64 to 78 atoms): 29 to 98 s each on 16 vCPUs (AMD EPYC, Intel Xeon).", "searches for saddles and their ends with a learned potential, and not DFT (78 atoms): 6 s on one shared H100.", "rev-vdW-DF2 force constants of an adsorbate by finite differences in our DFT code, 3 runs (78 atoms): 416 to 691 s each on 16 vCPUs (AMD EPYC, Intel Xeon)."]}